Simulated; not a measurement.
{"formula": "Ba6Sn2P", "space_group": "P2_1/c", "property": "electric field gradients and quadrupole couplings", "method": {"name": "r²SCAN", "program": "dft", "known_error": "In our tests on 74 crystals, none a known magnet or with a U, 83 quadrupole couplings lay typically 10% from the measured ones, but small ones can be far off, and in four salts with nearly degenerate d orbitals Fe's Mössbauer splittings were mostly 1.6 to 3 times too large."}, "notes": ["The gradients are for atoms at rest. Vzz is the tensor's principal value of largest size. A coupling is the size of eQVzz/h, for the isotope's tabulated quadrupole moment Q (Stone, IAEA, INDC(NDS)-0833, 2021). A site's number counts its element's sites in the structure's order.", "Spin–orbit coupling is left out, which can move the gradients at and beside Sn. In our tests it moved some heavy elements' by next to nothing, and Bi's in Bi₂Se₃ by over half.", "The gradients are those of the magnetic state, whose order, uneven filling of the orbitals or slight distortion can give a site a gradient or an asymmetry that the structure's symmetry forbids. Where it makes a site's atoms differ, the largest is given. An NQR line leaves out the hyperfine field of that order, which would split it.", "The remaining notes are on the crystal's structure and ground state.", "r²SCAN can choose the wrong magnetic order, or give one to a crystal that really has none."], "caution": "Some of these results are doubtful; see the notes after them.", "structure": {"cell": {"a": 8.094, "b": 8.958, "c": 14.214, "beta": 124.48}, "sites": [["Ba", "4e", 0.1412, 0.0397, 0.2501], ["Ba", "4e", 0.2302, 0.6945, 0.0552], ["Ba", "4e", 0.3739, 0.1777, 0.0614], ["Sn", "4e", 0.2729, 0.085, 0.7461], ["P", "2a", 0, 0, 0]], "relaxed_in": "r²SCAN", "starting_structure": "a calculated one from the Alexandria database"}, "values": {"sites": {"Ba1": {"Vzz_1e21_V_per_m2": 10.5, "asymmetry": 0.43, "Vzz_axis": "at 84° to its shortest bond (to P)", "isotope": "137Ba", "quadrupole_coupling_size_MHz": 60.0, "highest_NQR_line_MHz": 30.9}, "Ba2": {"Vzz_1e21_V_per_m2": 11.5, "asymmetry": 0.76, "Vzz_axis": "at 73° to its shortest bond (to P)", "isotope": "137Ba", "quadrupole_coupling_size_MHz": 65.6, "highest_NQR_line_MHz": 35.8}, "Ba3": {"Vzz_1e21_V_per_m2": 4.84, "asymmetry": 0.43, "Vzz_axis": "at 78° to its shortest bond (to P)", "isotope": "137Ba", "quadrupole_coupling_size_MHz": 27.6, "highest_NQR_line_MHz": 14.2}, "Sn": {"Vzz_1e21_V_per_m2": 4.01, "asymmetry": 1.0}, "P": {"Vzz_1e21_V_per_m2": -1.08, "asymmetry": 0.7}}}, "ground_state": {"method": "r²SCAN", "program": "dft", "energy_above_hull_meV_per_atom": 40, "magnetic_order": "ferromagnetic", "kind_of_order_is_decided_in_this_method": false}, "notes_on_the_results": {"notes": ["Where the asymmetry is near 1, Vzz's sign and axis say little.", "The remaining notes are on the crystal's structure and ground state.", "The magnetic order is undecided, since a rougher run with opposed spins, which are slight within the atomic spheres, ended near or below parallel spins and wasn't followed up.", "In r²SCAN, a gap as narrow as this crystal's is often half the real one, or less."]}, "run_times": {"this_property": ["r²SCAN single point with electric field gradients (18 atoms, 54 k-points, spin-polarised): 46 s on 16 vCPUs (AMD EPYC)."]}}